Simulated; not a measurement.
{"formula": "CdGa4Sb4Se", "space_group": "R3m", "property": "point defect", "of": {"defect": "N on Se's site"}, "method": {"name": "r²SCAN+rVV10 supercell at one k-point, searched from several starting structures in PBEsol, corrected for its size, and set against HSE06's band edges", "program": "VASP 6.6.1, with our DFT code for the band edges and the permittivity, and pydefect 0.10.1 for the correction", "known_error": "Twenty-four acceptors' levels were 0.26 eV from measured ones on average, and mostly too deep; formation energies were 0.5 eV off for Schottky and Frenkel pairs, nearly all in halides, and a like calculation of neutral oxygen vacancies was 0.8 eV off."}, "notes": ["N₂ is taken as no richer than at 1000 K and 1 bar, and all else is at 0 K.", "Only the nearest neighbours are listed, so longer bonds may be left out.", "The remaining notes are on the crystal's structure and ground state.", "The ground state's two gaps alone don't show whether spin–orbit coupling has inverted the bands.", "With spin–orbit coupling a gap in r²SCAN+rVV10 is usually too narrow, unless the bands are inverted, so it needn't be nearer the real one than the gap without."], "caution": "Some of these results are doubtful; see the notes after them.", "values": {"host_band_gap_eV": 0.8, "stable_charges": [0, -1], "transition_levels": [{"charges": "0/-1", "above_valence_band_eV": 0.03, "below_conduction_band_eV": 0.77, "kind": "shallow acceptor"}], "formation_energy_with_fermi_level_at_valence_band_top_eV": {"0": 1.95, "-1": 1.97}, "formation_energy_with_fermi_level_in_mid_gap_eV": 1.58, "growth_for_these_energies": {"favours_the_defect": "most", "chemical_potentials_from_elements_at_0_K_eV": {"N": -1.03, "Se": -1.31}, "in_equilibrium_with": ["the phases into which the crystal would decompose, in its place", "solid CdSe from the Materials Project", "solid GaSb from the Materials Project", "solid CdSb from the Materials Project", "solid GaN from the Materials Project"]}}, "structure": {"cell": {"a": 4.312, "c": 53.007}, "sites": [["Cd", "3a", 0, 0, 0], ["Ga", "3a", 0, 0, 0.1981], ["Ga", "3a", 0, 0, 0.3986], ["Ga", "3a", 0, 0, 0.5979], ["Ga", "3a", 0, 0, 0.7982], ["Sb", "3a", 0, 0, 0.1481], ["Sb", "3a", 0, 0, 0.5479], ["Sb", "3a", 0, 0, 0.7481], ["Sb", "3a", 0, 0, 0.9478], ["Se", "3a", 0, 0, 0.3526]], "relaxed_in": "r²SCAN+rVV10", "starting_structure": "a calculated one, made by putting other elements into a structure from the Materials Project or the Crystallography Open Database and relaxing it with the learned potential PET-OMat"}, "ground_state": {"method": "r²SCAN+rVV10", "program": "our DFT code", "energy_above_hull_meV_per_atom": 7, "magnetic_order": "none"}, "notes_on_the_results": {"notes": ["Charges from +1 to −1 were calculated, in a supercell of 70 atoms whose images lie 11.4 Å apart. There, at one mean-value k-point, away from Γ, VASP relaxed ten defect structures with PBEsol, and then, with r²SCAN+rVV10, the best at each charge that the defect held. A relaxation stops, often at its first step in the second functional, once it is predicted to gain under 4 meV more in the first or 8 meV in the second, and that gain is counted. One that runs out of steps may have up to 50 meV left. The size correction (after Kumagai and Oba) uses a static permittivity of 13.3, from our DFT code's perturbation theory with r²SCAN. That functional gives this crystal a direct gap of only 0.47 eV, so the permittivity is a rough one, from a coarse k-mesh that avoids the points of high symmetry.", "Aligned by the mean electrostatic potential, HSE06's valence-band top lies 0.13 eV below r²SCAN+rVV10's, and its conduction-band bottom 0.22 eV above r²SCAN+rVV10's, whose gap is 0.44 eV with the supercell's settings. These values leave out spin–orbit coupling, which narrows the ground state's gap by 0.21 eV. Unless it is said below, a deep level stays put while those edges move, so its depth changes by that edge's shift.", "The level (0/−1) is shallow: no deeper state of its hole was found by a search that began in PBEsol, and a hydrogen-like model with a calculated band mass of 0.35 free-electron masses binds it by roughly 0.026 eV.", "At a charge of −1, it has 1 Ga at 1.91 Å and 3 Cd at 2.23 Å, where Se had 1 Ga at 2.44 Å and 3 Cd at 2.69 Å.", "These energies put the crystal 7 meV per atom above its competing phases of other formulas, which is within the functional's error, so it is taken as level with them, which narrows the chemical potentials' range or fixes them.", "With the Fermi level at the valence-band top, the formation energy is 4.74 eV at a charge of +1. By these runs that charge is never stable, and in a larger cell the defect may not keep it.", "The remaining notes are on the crystal's structure and ground state.", "In r²SCAN+rVV10, a gap as narrow as this crystal's is often half the real one, or less."]}, "run_times": {"this_property": ["Our DFT code, r²SCAN single point, 2 runs (10 atoms): 5 s (49 k-points) and 10 s (169 k-points) on 4 vCPUs (AMD EPYC 9R45).", "Our DFT code, r²SCAN single point with band energies, 2 runs (10 atoms, 100 k-points): 11 s (bands at 20 k-points) and 19 s (bands at 55 k-points) on 4 vCPUs.", "Our DFT code, HSE06 single point with band energies (10 atoms, 64 k-points, bands at 3 k-points): 2.7 min on 16 vCPUs (AMD EPYC).", "Our DFT code, r²SCAN single point with band energies (10 atoms, 100 k-points, bands at 4 k-points): 11 s on 4 vCPUs (AMD EPYC).", "Our DFT code, r²SCAN DFPT permittivity and Born charges with their ground state (10 atoms, 25 k-points): 5.5 min on 4 vCPUs (AMD EPYC).", "Our DFT code, r²SCAN DFPT Γ-point phonons with their ground state (10 atoms, 25 k-points): 6.0 min on 16 vCPUs (AMD EPYC).", "pydefect, finite-size charge corrections, 9 runs: 3 s each on 4 vCPUs, summing to 27 s.", "Its runs, timed or not, include those on the perfect crystal, and any on an element, but not those behind its hull of competing phases."]}}